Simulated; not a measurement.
{"formula": "RbLiFe2Cl8", "space_group": "C2/m", "property": "magnetic ordering temperature, exchange couplings and magnons", "method": {"name": "r²SCAN+U+rVV10 (U = 2.5 eV on Fe) fit to collinear orders' energies, with a classical Monte Carlo", "program": "The DFT code and UppASD 6.0.2", "known_error": "On oxides and fluorides with a U it was mostly too low, and came within a quarter of the measured ordering temperature for 7 of 9 in our first test but only 1 of 11 in a second, where it gave 0.1 to 2 times the measured one, and it was far too high for a ferromagnetic iodide."}, "notes": ["These values belong to the calculated collinear order, which may well not be the real one, and another order would have others.", "The couplings are from the energies of collinear orders, with the relaxed crystal held. 19 runs were made, in cells of up to 24 atoms. The k-meshes have 15 to 30 points.", "The Curie–Weiss temperature is much rougher than an ordering temperature, and can have the wrong sign where couplings compete.", "A coupling's neighbours are the number of such pairs that an atom of its first site has, on average.", "With the same couplings, quantum spins S would have mean-field and Curie–Weiss temperatures (S + 1)/S times as large as these classical ones.", "With a U the couplings and magnons may still be too strong. Classical spins order too low, which can hide that in the temperature.", "The remaining notes are on the crystal's structure and ground state.", "In our tests on five chlorides and bromides, the gap in r²SCAN with a U was up to 1.5 eV too narrow.", "r²SCAN+U+rVV10 can choose the wrong magnetic order, or give one to a crystal that really has none."], "caution": "Some of these results are doubtful; see the notes after them.", "structure": {"cell": {"a": 10.13, "b": 7.153, "c": 9.167, "beta": 100.13}, "sites": [["Rb", "2a", 0, 0, 0], ["Li", "2c", 0, 0, 0.5], ["Fe", "4i", 0.3985, 0, 0.709], ["Cl", "4i", 0.2467, 0, 0.5063], ["Cl", "4i", 0.3196, 0, 0.9184], ["Cl", "8j", 0.0291, 0.2503, 0.7075]], "relaxed_in": "r²SCAN+U+rVV10 (U = 2.5 eV on Fe)", "starting_structure": "a calculated one from the Alexandria database"}, "values": {"neel_temperature_K": 5.6, "mean_field_temperature_K": 13, "curie_weiss_temperature_K": -11, "model_keeps_the_order": null, "magnon_bandwidth_meV": null, "mean_spins_with_what_they_induce_μB": {"Fe": 5.0}, "chief_couplings": [{"pair": "Fe–Fe", "distance_Å": 4.66, "neighbours": 1, "spins": "opposed", "J_meV": -0.78}, {"pair": "Fe–Fe", "distance_Å": 5.37, "neighbours": 1, "spins": "parallel", "J_meV": 0.38}, {"pair": "Fe–Fe", "distance_Å": 5.7, "neighbours": 2, "spins": "half opposed", "J_meV": -0.17}, {"pair": "Fe–Fe", "distance_Å": 6.2, "neighbours": 4, "spins": "half opposed", "J_meV": 0.09}, {"pair": "Fe–Fe", "distance_Å": 7.15, "neighbours": 2, "spins": "opposed", "J_meV": -1.08}, {"pair": "Fe–Fe", "distance_Å": 7.48, "neighbours": 2, "spins": "half opposed", "J_meV": -0.09}, {"pair": "Fe–Fe", "distance_Å": 8.94, "neighbours": 2, "spins": "opposed", "J_meV": -0.03}]}, "ground_state": {"method": "r²SCAN+U+rVV10", "program": "dft", "energy_above_hull_meV_per_atom": 26, "magnetic_order": "antiferromagnetic"}, "notes_on_the_results": {"notes": ["They are fitted to E = −Σ J e·e over pairs of unit vectors, so a positive J favours parallel spins. There are 9 couplings, out to 9.2 Å, which take in those of longer bonds. Of the couplings, 2 are too small to tell from none, and taken as none. The fit has no separate term for 2 bonds within that reach, the shortest at 8.53 Å, so their couplings are either missing or taken in by others. The fit misses the energies by 0.02 meV per spin, where those energies span 3.4 meV per spin. With only 7 of the couplings it misses by 0.04, so the others may be standing in for something else, and the results are rough.", "All of one atom's couplings add up to: Fe +3.39 meV. In such a sum each counts as positive where it favours this order. In the model, parallel spins lie 3.1 meV per spin above this order, with the structure held.", "Cooled in UppASD, the model ends in a spiral or canted state, 0.01 meV per spin below this order. That gain is 0.3% of the cooled state's energy. In that state the Fe–Fe pairs at 5.70 Å that are parallel in this order have a mean cosine of +0.06, and the Fe–Fe pairs at 6.20 Å that are opposed in this order have a mean cosine of −0.09. The gain is under twice what the fit misses its own energies by, so it doesn't show which state is really lower.", "In a classical Monte Carlo (UppASD) the cooled state orders at 5.6 K, against 13 K in mean field. That state isn't the collinear order that was calculated, but is nearly level with it and has no net moment either, so its temperatures are taken for the crystal's. In one direction its order has next to no stiffness, since its layers or chains are hardly coupled or since couplings cancel, and a lone layer or chain of such spins never quite orders. So the Monte Carlo's figure is only an estimate: the temperature at which the order spreads across the finite sample that was simulated, or across one of its layers. Whether and where the real crystal orders would depend on its anisotropy and on quantum fluctuations, which are left out."]}, "run_times": {"this_property": ["r²SCAN+U+rVV10 single point, 17 runs (24 atoms, spin-polarised): from 11 s to 20 s (both of those: 16 k-points) on 16 vCPUs (Intel Xeon), summing to 4.2 min.", "r²SCAN+U+rVV10 single point, 2 runs (12 atoms, 30 k-points, spin-polarised): 28 to 37 s each on 4 vCPUs (Intel Xeon).", "UppASD, classical Heisenberg Monte Carlo temperature scan with the model's ground state and spin waves (4 spins and 28 couplings per cell, supercells of some thousands of spins): 2.5 min on 16 vCPUs (AMD EPYC).", "Together these used 1.8 vCPU-hours."]}}